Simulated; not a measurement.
{"formula": "KNa2NpO5", "space_group": "Immm", "property": "refractive index and optical absorption", "method": {"name": "r²SCAN with spin–orbit coupling, by independent particles, with the shift that would give HSE06's gap without the coupling, and without excitons, local fields or phonons", "program": "dft", "known_error": "In our tests it missed 15 measured gaps of compounds of Tl, Pb or Bi by 0.4 eV on average, mostly too low, and eight refractive indices were 4% too high."}, "notes": ["Each transition is smeared by 0.1 eV, which limits how well an onset is placed.", "The remaining notes are on the crystal's structure and ground state.", "Where empty 5f levels set the gap, that in r²SCAN can be far narrower than a hybrid functional's, and we haven't tested it against measurement.", "With spin–orbit coupling a gap in r²SCAN is usually too narrow, so it needn't be nearer the real one than the gap without."], "caution": "Some of these results are doubtful; see the notes after them.", "values": {"refractive_index_at_long_wavelengths": 1.86, "electronic_permittivity": 3.45, "refractive_index_at_589_nm": 1.92, "refractive_index_at_589_nm_by_polarisation": {"along a": 1.9, "along b": 1.92, "along c": 1.93}, "birefringence_at_long_wavelengths": 0.046, "birefringence_at_589_nm": 0.027, "abbe_number": 16, "onset_of_direct_absorption_at_1_per_μm_eV": 2.97, "onset_above_band_gap_eV": 0.16, "onset_of_direct_absorption_at_10_per_μm_eV": 4.25, "direct_absorption_at_589_nm_per_μm": 0, "efficiency_of_an_ideal_solar_cell_0.5_μm_thick_by_direct_absorption_percent": 4.6}, "structure": {"cell": {"a": 4.331, "b": 5.94, "c": 10.871}, "sites": [["K", "2a", 0, 0, 0], ["Na", "4j", 0.5, 0, 0.2763], ["Np", "2c", 0.5, 0.5, 0], ["O", "2d", 0.5, 0, 0.5], ["O", "8l", 0, 0.2266, 0.3723]], "relaxed_in": "r²SCAN", "starting_structure": "a calculated one from the Alexandria database"}, "ground_state": {"method": "r²SCAN", "program": "dft", "energy_above_hull_meV_per_atom": 39, "magnetic_order": "none"}, "notes_on_the_results": {"notes": ["Every transition is moved up by 1.84 eV, which without the coupling would make the least direct gap 3.24 eV, as in HSE06. The coupling narrows r²SCAN's least direct gap by 0.33 eV, to 1.07 eV, which the shift makes 2.91 eV. It narrows r²SCAN's band gap by 0.37 eV, and the same change turns the 3.18 eV in HSE06 into 2.81 eV.", "Some polarisation reaches 1 per μm at 2.92 eV, and at 3.32 eV all of them do, a spread of 0.40 eV. By axis, it is first reached at 2.92 eV along a, 3.09 eV along b and 3.32 eV along c.", "Up to 10 eV, the mean ε₂, smoothed by 0.1 eV, has peaks of 2.6 at 4.5 eV, 2.2 at 5.8 eV, 2.6 at 7.3 eV and 5.2 at 8.7 eV.", "Sunlight (AM1.5G) offers 3.1 mA/cm² above the band gap of 2.81 eV, of which a film 500 nm thick on a mirror, with no reflection at its front, absorbs 2.0 by direct transitions. With only the radiative loss of a perfect absorber with that gap, a film's efficiency would be 4.6%. That is as uncertain as the absorption near the edge.", "Without the coupling, by the same functional and shift, absorption would reach 1 per μm at 4.14 eV, which is 0.96 eV above its band gap of 3.18 eV; the index at 589 nm would be 1.92; the Abbe number would be 19.8; a film's efficiency would be 0.2%.", "With an empty 5f shell, the real absorption can begin far under HSE06's gap. UO₃'s begins about 1 eV under it (Wei et al., Chem. Sci. 16, 6744, 2025), and uranyl salts absorb from 2.5 eV (Skrodzki et al., Sci. Rep. 8, 11629, 2018), though our HSE06 gives UO₂F₂ a gap of 5.0 eV. The shift exceeds the unshifted direct gap with the coupling, so the strength of the absorption near the edge is uncertain. r²SCAN misplaces the f levels of Np, so the transitions from or to them are unreliable.", "HSE06's own gap with the coupling is 2.66 eV, where this spectrum takes 2.81."]}, "run_times": {"this_property": ["r²SCAN single point (9 atoms, 72 k-points): 9 s on 4 vCPUs (Intel Xeon).", "HSE06 single point with band energies (9 atoms, 135 k-points, bands at 6 k-points): 51 s on 16 vCPUs (AMD EPYC).", "r²SCAN+SOC single point with band energies (9 atoms, 72 k-points, with a search for the band edges over many further k-points): 83 s on 16 vCPUs (Intel Xeon).", "r²SCAN+SOC single point with independent-particle optics (9 atoms, 384 k-points, 10,368-point k-mesh for the optics, 84 empty bands): 33 min on 32 vCPUs (Intel Xeon).", "r²SCAN single point with independent-particle optics (9 atoms, 384 k-points, 10,368-point k-mesh for the optics, 42 empty bands): 72 s on 16 vCPUs (AMD EPYC).", "r²SCAN single point with independent-particle optics (9 atoms, 120 k-points, 42 empty bands, k·p interpolation between the k-points): 3.6 min on 4 vCPUs (Intel Xeon).", "Together these used 19 vCPU-hours."]}}